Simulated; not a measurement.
{"formula": "MgSc2SnO6", "space_group": "R3", "property": "surface energy and band edges", "of": {"face": "(0 1 -1 2)", "terminations": ["2 O, with MgSn at 0.35 Å beneath it as cut", "2 O, with 2 Sc at 0.34 Å beneath it as cut"]}, "method": {"name": "r²SCAN on a slab", "program": "dft"}, "notes": ["The cut breaks 6.7 Sc–O (2.05 to 2.07 Å), 3.4 Mg–O (2.06 Å) and 3.4 Sn–O (2.04 Å) bonds per nm², for the two new faces together.", "The slab's two sides differ, so its energy and stress are their means, and any pair of numbers is in the order of the terminations.", "The slab is bare and stoichiometric. A learned potential (PET-OMat) chose its cut.", "The values leave out spin–orbit coupling.", "The remaining notes are on the crystal's structure and ground state.", "The gap in r²SCAN is typically 20 to 30% too narrow, by our tests."], "caution": "Some of these results are doubtful; see the notes after them.", "values": {"mean_surface_energy_J_per_m2": null, "ionisation_energy_eV": null, "electron_affinity_eV": null}, "structure": {"cell": {"a": 5.295, "c": 14.203}, "sites": [["Mg", "3a", 0, 0, 0], ["Sc", "3a", 0, 0, 0.2128], ["Sc", "3a", 0, 0, 0.7119], ["Sn", "3a", 0, 0, 0.5037], ["O", "9b", 0.0024, 0.704, 0.6043], ["O", "9b", 0.009, 0.3074, 0.1055]], "relaxed_in": "r²SCAN", "starting_structure": "a calculated one from the Alexandria database", "slab": {"atoms": 50, "thickness_A": 19.3, "surface_cell": {"a": 5.29, "b": 5.64, "gamma": 90.0}}}, "ground_state": {"method": "r²SCAN", "program": "dft", "energy_above_hull_meV_per_atom": 41, "magnetic_order": "none"}, "notes_on_the_results": {"notes": ["As cut, the slab has an electric field inside, from a polar cut or from charge that passes between its sides, and it wasn't relaxed. Another termination of this face needn't have one. Such a field tilts a slab's levels, and makes its energy depend on its thickness. So its figures are unreliable, and none is given as a value."], "on_the_method": {"known_error": "None applies, since it gives no value."}}, "run_times": {"this_property": ["The learned potential PET-OMat, first guess at the structure, which DFT may not use (10 atoms): 8 s on 4 vCPUs (Intel Xeon).", "The learned potential PET-OMat, screening and relaxations of candidate slabs, 6 runs (at most 128 atoms): from 1.7 min (1 face) to 8.1 min (14 faces) on 16 vCPUs (AMD EPYC), summing to 20 min.", "r²SCAN single point, 18 runs: from 18 s (50 atoms, 16 k-points, cell with vacuum) to 5.3 min (90 atoms, 55 k-points, cell with vacuum) on 16 vCPUs (Intel Xeon), summing to 28 min.", "r²SCAN single point, 7 runs: from 14 s (10 atoms, 96 k-points) to 49 s (40 atoms, 6 k-points, cell with vacuum) on 4 vCPUs (Intel Xeon), summing to 2.3 min.", "r²SCAN relaxation in a fixed cell, 2 runs (9 k-points, cell with vacuum): 50 s (40 atoms, 8 steps) and 62 s (60 atoms, 6 steps) on 16 vCPUs (Intel Xeon).", "r²SCAN single point with band energies (60 atoms, 12 k-points, bands at 29 k-points, cell with vacuum): 94 s on 16 vCPUs (Intel Xeon).", "r²SCAN single point with band energies (10 atoms, 4×4×4 k-mesh, bands at 1 k-point): 7 s on 4 vCPUs (Intel Xeon).", "HSE06 single point with band energies (10 atoms, 4×4×4 k-mesh, bands at 2 k-points): 17 s on 16 vCPUs (AMD EPYC).", "HSE06 single point (40 atoms, 6 k-points, cell with vacuum): 56 s on 16 vCPUs (AMD EPYC).", "Together these used 14 vCPU-hours.", "These runs were for 7 cuts of its faces together."]}}